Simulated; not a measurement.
{"formula": "Ba3Rh6PtB2", "space_group": "R-3m", "property": "plasma frequency and Fermi velocity", "method": {"name": "r²SCAN", "program": "The DFT code and BoltzTraP2 26.3.1", "known_error": "In our tests on 28 metals, its plasma frequencies missed the measured ones by 13% in the median and were mostly too high, most of all in the magnets Fe and FeSn, at 1.7 and 2.6 times the measured."}, "notes": ["BoltzTraP2 interpolated the bands from 826 irreducible k-points. The sums over the Fermi surface are at 300 K, without spin–orbit coupling. The plasma frequency is Drude's, unscreened. All electrons are taken to have one mean free path λ, which isn't calculated. Correlations that make electrons heavier are left out."], "structure": {"cell": {"a": 5.645, "c": 22.967}, "sites": [["Ba", "3a", 0, 0, 0], ["Ba", "6c", 0, 0, 0.1443], ["Rh", "18h", 0.1596, 0.8404, 0.396], ["Pt", "3b", 0, 0, 0.5], ["B", "6c", 0, 0, 0.3295]], "relaxed_in": "r²SCAN", "starting_structure": "a calculated one from the Open Quantum Materials Database"}, "values": {"plasma_frequency_eV": 3.16, "rms_fermi_velocity_1e5_m_per_s": 3.74, "resistivity_times_mean_free_path_1e-16_ohm_m2": 19.8, "lowest_plasma_frequency_eV": 2.99, "highest_plasma_frequency_eV": 3.48, "resistivity_times_mean_free_path_along_best_axis_1e-16_ohm_m2": 17.1, "resistivity_times_mean_free_path_along_worst_axis_1e-16_ohm_m2": 21.4}, "ground_state": {"method": "r²SCAN", "program": "dft", "energy_above_hull_meV_per_atom": 0, "magnetic_order": "none"}, "notes_on_the_results": {"notes": ["The plasma frequency is 2.99 eV in the ab plane and 3.48 along c, with a root mean square of 3.16. On their own k-mesh, these sums have 0.48 states per eV and atom at the Fermi level.", "The resistivity times λ is 21.4 × 10⁻¹⁶ Ω m² in the ab plane and 17.1 along c, with a harmonic mean of 19.8."]}, "run_times": {"this_property": ["r²SCAN single point with band energies (12 atoms, 196 k-points, bands at 40 k-points): 22 s on 4 vCPUs (AMD EPYC).", "r²SCAN single point with band energies, 4 runs (12 atoms, 196 k-points): from 12 s (bands at 132 k-points) to 35 s (bands at 826 k-points) on 16 vCPUs (AMD EPYC), summing to 1.9 min.", "BoltzTraP2, band interpolation and Boltzmann transport, 3 runs (12 atoms): from 4 s (10 bands, 40 irreducible k-points) to 7 s (11 bands, 826 irreducible k-points) on 4 vCPUs (AMD EPYC), summing to 15 s.", "Together these used 33 vCPU-minutes."]}}